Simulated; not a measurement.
{"formula": "Rb2TlMg2Br7", "space_group": "I4/mmm", "property": "electric field gradients and quadrupole couplings", "method": {"name": "r²SCAN+rVV10", "program": "dft", "known_error": "In our tests on 74 crystals, 83 quadrupole couplings of various elements lay typically 10% from the measured ones, and within 25% four times in five, though small ones can be far off."}, "notes": ["The gradients are for atoms at rest. Vzz is the tensor's principal value of largest size. A coupling is the size of eQVzz/h, for the isotope's tabulated quadrupole moment Q (Stone, IAEA, INDC(NDS)-0833, 2021). A site's number counts its element's sites in the structure's order.", "Spin–orbit coupling is left out, which can move the gradients at and beside Tl. In our tests it moved some heavy elements' by next to nothing, and Bi's in Bi₂Se₃ by over half.", "We haven't compared a gradient at Tl with measurement, so the known error doesn't cover it.", "The remaining notes are on the crystal's structure and ground state.", "Without spin–orbit coupling, the gap in r²SCAN+rVV10 of a halide of Tl or Pb is typically about 10% too narrow.", "With spin–orbit coupling a gap in r²SCAN+rVV10 is usually too narrow, so it needn't be nearer the real one than the gap without."], "values": {"sites": {"Rb": {"Vzz_1e21_V_per_m2": -1.13, "asymmetry": 0.0, "isotope": "87Rb", "quadrupole_coupling_size_MHz": 3.66, "highest_NQR_line_MHz": 1.83}, "Tl": {"Vzz_1e21_V_per_m2": 0.53, "asymmetry": 0.0}, "Mg": {"Vzz_1e21_V_per_m2": -0.3, "asymmetry": 0.0, "isotope": "25Mg", "quadrupole_coupling_size_MHz": 1.42, "highest_NQR_line_MHz": 0.427}, "Br1": {"Vzz_1e21_V_per_m2": 16.2, "asymmetry": 0.0, "Vzz_axis": "along c (towards a neighbouring Mg)", "isotope": "79Br", "quadrupole_coupling_size_MHz": 121, "highest_NQR_line_MHz": 60.3}, "Br2": {"Vzz_1e21_V_per_m2": 10.0, "asymmetry": 0.0, "Vzz_axis": "along c (towards a neighbouring Mg)", "isotope": "79Br", "quadrupole_coupling_size_MHz": 74.7, "highest_NQR_line_MHz": 37.3}, "Br3": {"Vzz_1e21_V_per_m2": 16.1, "asymmetry": 0.1, "Vzz_axis": "at right angles to c (towards a neighbouring Mg)", "isotope": "79Br", "quadrupole_coupling_size_MHz": 121, "highest_NQR_line_MHz": 60.4}}}, "structure": {"cell": {"a": 5.26, "c": 27.212}, "sites": [["Rb", "4e", 0, 0, 0.1806], ["Tl", "2a", 0, 0, 0], ["Mg", "4e", 0, 0, 0.4012], ["Br", "2b", 0, 0, 0.5], ["Br", "4e", 0, 0, 0.305], ["Br", "8g", 0, 0.5, 0.0935]], "relaxed_in": "r²SCAN+rVV10", "starting_structure": "a calculated one from the Alexandria database"}, "ground_state": {"method": "r²SCAN+rVV10", "program": "dft", "energy_above_hull_meV_per_atom": 27, "magnetic_order": "none"}, "notes_on_the_results": {"notes": ["By Löwdin's projections, Br1's p orbital along the axis of Vzz holds 1.85 electrons, and the two across it 1.89 each on average; Br2's p orbital along the axis of Vzz holds 1.87 electrons, and the two across it 1.95 each on average; Br3's p orbital along the axis of Vzz holds 1.86 electrons, and the two across it 1.92 each on average. These counts move charge from anions to cations, so they compare only between sites with like neighbours, and to about 0.03 electron. In our tests an imbalance of under 0.2 electron followed the gradient poorly."]}, "run_times": {"this_property": ["r²SCAN+rVV10 single point with electric field gradients (12 atoms, 100 k-points): 18 s on 4 vCPUs (Intel Xeon).", "r²SCAN+rVV10 single point (12 atoms, 100 k-points): 17 s on 4 vCPUs (Intel Xeon).", "Together these used 2.3 vCPU-minutes."]}}